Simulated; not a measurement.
{"fragment": "NH3", "formula": "H3N", "face": "Mo(110)", "about": "Part of a network of reactions for the thermal atomic layer deposition of Mo on itself. The slab was cut from the crystal at rev-vdW-DF2's lattice (a = 3.149 Å), and is 6.7 Å thick, with its lowest 50% of atoms held. In rev-vdW-DF2's tests of this slab with Cl, CO and an adatom, a finer k-mesh than the energies' moved an energy of adsorption by up to 0.03 eV (1.5%), a wider cell (where the site was the same) by 0.02 eV (0.8%), and more held layers by 0.02 eV (0.9%), where the percentages are of those energies' mean size. ", "method": "Plane-wave PAW DFT. rev-vdW-DF2 made the structures and vibrations, from starts that learned potentials proposed, and r²SCAN+rVV10, optB88-vdW and RPBE are single points on those structures. optB88-vdW is close kin to rev-vdW-DF2, so their agreement shows little, and RPBE has no dispersion, so it binds large fragments too weakly. A star marks what is adsorbed. Each fragment is alone in its cell on a clean face, where a film that grows is crowded and rough. Energies are electronic, with no zero-point energy unless they say so. The slab is Mo64, with its lowest 32 atoms held, in a cell of 1.12 nm² by 22.5 Å, with a dipole correction. Its k-mesh is 2×2 shifted for structures and 3×3 for energies, which are extrapolated from a Gaussian smearing of 0.2 eV. Each energy had a search for lower electronic states. rev-vdW-DF2's also tested for a magnet, and the other methods have spin only where it found one. Free molecules and solids were relaxed in rev-vdW-DF2 too, in cells and meshes of their own, and each method has one cutoff for them and the slab. Atoms count as bonded within 1.22 times the sum of their covalent radii plus 0.1 Å, and hollows of different stacking aren't told apart. Wavenumbers are with the slab held still, so by the reduced mass the stretch of a bond to one of its atoms is too low, by up to about half where that atom is much the lighter.", "search": "The learned potential PET-MAD relaxed 32 starts, which were made by docking it at random sites. It then tried 16 changes to the lowest. Another learned potential relaxed 96 more starts. DFT relaxed 2 of the proposed structures.", "known_errors": ["Against 9 binding energies of H, O and small molecules on Ru, Rh and Ir, derived from measurements, the mean absolute error was 0.33 eV (29% of the mean size) in rev-vdW-DF2, 0.49 (43%) in r²SCAN+rVV10, 0.33 (29%) in optB88-vdW and 0.29 (25%) in RPBE. In rev-vdW-DF2, all of them were too strong. RPBE's error is mostly that of NH₃ and two alkanes, which it binds too weakly or not at all. In rev-vdW-DF2, 7 differences between them of over 0.2 eV (0.61 on average) were 25% off, and 100% had the right sign. So rev-vdW-DF2 missed our pass mark (0.2 eV and 25%, with differences under 50% off and 85% right in sign). Trends between faces are barely tested. No measured case had a halogen, a precursor or a large ligand, or was on Mo or a compound.", "A random 75 early fragments were searched again, about three times as hard and from another seed. In rev-vdW-DF2 that found a state over 0.1 eV lower (3% of a mean formation energy) in 6 of them, by at most 0.8 eV. The larger ones among them had had about 50 to 65 starts on PET-MAD, where later ones have 112."], "adsorption_energy_eV": {"reaction": "NH3(g) → NH3*", "rev-vdW-DF2": -1.12, "r²SCAN+rVV10": -1.21, "optB88-vdW": -1.12, "RPBE": -0.67, "range": "0.54 eV, 52% of their mean size (0.09 eV without RPBE)", "signs": "agree"}, "desorption": {"about": "Whole, by detailed balance with an ideal gas, assuming that every collision sticks with no barrier, on 15 sites a nm². It may react sooner. The adsorbate's atoms vibrate harmonically on a rigid slab, with imaginary modes and those under 50 cm⁻¹ raised to that, which understates the entropy of what is loosely bound.", "°C": [200, 300, 400], "rev-vdW-DF2_zero_point_change_on_adsorbing_eV": 0.09, "free_energy_of_adsorption_at_10_Pa_eV": {"rev-vdW-DF2": [0.0, 0.22, 0.43], "r²SCAN+rVV10": [-0.09, 0.13, 0.34], "optB88-vdW": [0.0, 0.22, 0.43], "RPBE": [0.46, 0.67, 0.88]}, "log10_rate_constant_per_s": {"rev-vdW-DF2": [4.3, 6.2, 7.5], "r²SCAN+rVV10": [3.3, 5.4, 6.8], "optB88-vdW": [4.3, 6.2, 7.5], "RPBE": [9.1, 10.2, 10.8], "range": [5.8, 4.8, 4.0], "range_without_RPBE": [1.0, 0.8, 0.7]}}, "in_rev-vdW-DF2": {"bonded": "N to 1 Mo", "bonds_to_the_slab_Å": {"N1–Mo(s)": [2.3]}, "own_bonds_Å": {"N1–H2": 1.02, "N1–H3": 1.02, "N1–H4": 1.02}, "bader_charge_e": 0.06, "bader_charges_e": {"N1": -1.08, "H2": 0.38, "H3": 0.38, "H4": 0.38}, "work_function_eV": {"clean": 4.84, "with_it": 4.13}, "d_band_centre_of_the_bonded_atoms_when_clean_eV": -0.21, "largest_move_of_a_slab_atom_Å": 0.13, "wavenumbers_cm-1": "82 95 115 321 516 543 1147 1575 1578 3306 3423 3430", "structure_Å": "N1 0.00 0.00 2.43; H2 0.82 -0.51 2.77; H3 -0.83 -0.47 2.80; H4 0.04 0.95 2.80; Mo(s) -0.03 0.03 0.13"}, "run_times": ["a search for a fragment's poses with the learned potential PET-MAD (68 atoms): 48 s on 16 vCPUs (AMD EPYC).", "relaxations with a learned potential, and not DFT (68 atoms): 6 s on one shared H100.", "rev-vdW-DF2 relaxation of a slab, 3 runs (64 to 68 atoms): 29 to 91 s each on 16 vCPUs (AMD EPYC).", "rev-vdW-DF2 single point on a slab, with a search for lower electronic states, 3 runs (64 to 68 atoms): 19 to 242 s each on 16 vCPUs (AMD EPYC).", "r²SCAN+rVV10 single point on a slab, with a search for lower electronic states, 2 runs (64 to 68 atoms): 121 to 123 s each on 16 vCPUs (AMD EPYC).", "optB88-vdW single point on a slab, with a search for lower electronic states, 2 runs (64 to 68 atoms): 37 to 42 s each on 16 vCPUs (AMD EPYC).", "RPBE single point on a slab, with a search for lower electronic states, 2 runs (64 to 68 atoms): 32 s each on 16 vCPUs (AMD EPYC).", "rev-vdW-DF2 force constants of an adsorbate by finite differences in the DFT code (68 atoms): 268 s on 16 vCPUs (AMD EPYC)."]}